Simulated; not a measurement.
{"formula": "Ba3Te2Se", "space_group": "P-3m1", "property": "electric field gradients and quadrupole couplings", "method": {"name": "r²SCAN+rVV10", "program": "dft", "known_error": "In our tests on 74 crystals, 83 quadrupole couplings of various elements lay typically 10% from the measured ones, and within 25% four times in five, though small ones can be far off."}, "notes": ["The gradients are for atoms at rest. Vzz is the tensor's principal value of largest size. A coupling is the size of eQVzz/h, for the isotope's tabulated quadrupole moment Q (Stone, IAEA, INDC(NDS)-0833, 2021). A site's number counts its element's sites in the structure's order.", "Spin–orbit coupling is left out, which can move the gradients at and beside Te. In our tests it moved some heavy elements' by next to nothing, and Bi's in Bi₂Se₃ by over half.", "The remaining notes are on the crystal's structure and ground state.", "The gap in r²SCAN+rVV10 is typically 20 to 30% too narrow, by our tests.", "With spin–orbit coupling a gap in r²SCAN+rVV10 is usually too narrow, so it needn't be nearer the real one than the gap without."], "values": {"sites": {"Ba1": {"Vzz_1e21_V_per_m2": -1.18, "asymmetry": 0.0, "Vzz_axis": "along c", "isotope": "137Ba", "quadrupole_coupling_size_MHz": 6.73, "highest_NQR_line_MHz": 3.37}, "Ba2": {"Vzz_1e21_V_per_m2": 0.94, "asymmetry": 0.0, "Vzz_axis": "along c", "isotope": "137Ba", "quadrupole_coupling_size_MHz": 5.34, "highest_NQR_line_MHz": 2.67}, "Te": {"Vzz_1e21_V_per_m2": 1.68, "asymmetry": 0.0}, "Se": {"Vzz_1e21_V_per_m2": -1.72, "asymmetry": 0.0}}}, "structure": {"cell": {"a": 4.859, "c": 11.935}, "sites": [["Ba", "1a", 0, 0, 0], ["Ba", "2d", "1/3", "2/3", 0.3464], ["Te", "2d", "1/3", "2/3", 0.8269], ["Se", "1b", 0, 0, 0.5]], "relaxed_in": "r²SCAN+rVV10", "starting_structure": "a calculated one from the Open Quantum Materials Database"}, "ground_state": {"method": "r²SCAN+rVV10", "program": "dft", "energy_above_hull_meV_per_atom": 11, "magnetic_order": "none"}, "run_times": {"this_property": ["r²SCAN+rVV10 single point with electric field gradients (6 atoms, 243 k-points): 18 s on 4 vCPUs (AMD EPYC)."]}}